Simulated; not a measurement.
{"formula": "C18H6F6N2O4", "space_group": "P2_1/c", "property": "point defect", "of": {"defect": "F vacancy", "site": ["F", "4e", 0.3348, 0.0179, 0.7242]}, "method": {"name": "r²SCAN+rVV10 supercell at one k-point, searched from several starting structures in PBEsol, corrected for its size, and set against HSE06's band edges", "program": "VASP 6.6.1, with our DFT code for the band edges and the permittivity, and pydefect 0.10.1 for the correction", "known_error": "Seven anion vacancies' levels were 0.6 eV from measured ones on average; formation energies were 0.5 eV off for Schottky and Frenkel pairs, nearly all in halides, and a like calculation of neutral oxygen vacancies was 0.8 eV off."}, "notes": ["Charges from +3 to −1 were calculated, in a supercell of 144 atoms whose images lie 9.6 Å apart. There, at one mean-value k-point, away from Γ, VASP relaxed nine defect structures with PBEsol, and then, with r²SCAN+rVV10, the best at each charge that the defect held. A relaxation stops, often at its first step in the second functional, once it is predicted to gain under 4 meV more in the first or 8 meV in the second, and that gain is counted. One that runs out of steps may have up to 50 meV left. The size correction (after Kumagai and Oba) uses a static permittivity of 3.0 to 4.2 by axis. Of three sites it is on the one that is lowest at a charge of +1, by 0.02 and 0.09 eV in PBEsol. Its other charges were started only there, and on another site its levels may differ.", "The remaining notes are on the crystal's structure and ground state.", "In a crystal of molecules, the gap in r²SCAN+rVV10 was typically 35 to 45% narrower than by G₀W₀ in our tests."], "caution": "Some of these results are doubtful; see the notes after them.", "structure": {"cell": {"a": 10.365, "b": 4.792, "c": 17.428, "beta": 121.24}, "sites": [["C", "4e", 0.0127, 0.2657, 0.424], ["C", "4e", 0.0526, 0.0513, 0.4866], ["C", "4e", 0.069, 0.5803, 0.3338], ["C", "4e", 0.1128, 0.1434, 0.8987], ["C", "4e", 0.1974, 0.5666, 0.0228], ["C", "4e", 0.256, 0.2344, 0.4349], ["C", "4e", 0.2976, 0.0211, 0.498], ["C", "4e", 0.3082, -0.0113, 0.8496], ["C", "4e", 0.3981, 0.5942, 0.3067], ["H", "4e", 0.0963, 0.6328, 0.6074], ["H", "4e", 0.2331, 0.7328, 0.0715], ["H", "4e", 0.4079, 0.5756, 0.0268], ["O", "4e", 0.0476, 0.2072, 0.2032], ["O", "4e", 0.1799, 0.6586, 0.3147], ["N", "4e", 0.3535, 0.1842, 0.9071], ["F", "4e", 0.3348, 0.0179, 0.7242], ["F", "4e", 0.4004, 0.629, 0.7978], ["F", "4e", 0.4601, 0.4977, 0.6452]], "relaxed_in": "r²SCAN+rVV10", "starting_structure": "a measured one from the Crystallography Open Database"}, "values": {"host_band_gap_eV": 3.39, "stable_charges": [0], "further_charges_may_be_stable": true, "transition_levels": [], "formation_energy_with_fermi_level_at_valence_band_top_eV": {"0": 1.44}, "formation_energy_with_fermi_level_in_mid_gap_eV": 1.44, "growth_for_these_energies": {"chemical_potentials_from_elements_at_0_K_eV": {"F": -2.54}, "in_equilibrium_with": ["the phases into which the crystal would decompose, in its place", "elemental C", "solid CF₄ from the Materials Project"]}, "unpaired_electrons": {"0": 1}}, "ground_state": {"method": "r²SCAN+rVV10", "program": "our DFT code", "energy_above_hull_meV_per_atom": 259, "magnetic_order": "none"}, "notes_on_the_results": {"notes": ["Aligned by the mean electrostatic potential, HSE06's valence-band top lies 0.28 eV below r²SCAN+rVV10's, and its conduction-band bottom 0.36 eV above r²SCAN+rVV10's, whose gap is 2.75 eV with the supercell's settings. Unless it is said below, a deep level stays put while those edges move, so its depth changes by that edge's shift.", "It isn't clear whether one of its orbitals shifts with a band edge from r²SCAN to HSE06, which leaves its donor level (between 2.94 and 3.39 eV below the conduction-band bottom) and its acceptor level (between 2.68 and 3.39 eV above the valence-band top) unsettled.", "At a charge of 0, with one unpaired electron and 43% of the atoms' spin on one C and one N, its nearest C (at first 1.34 Å away) moves about 0.25 Å outwards. At a charge of −1, its nearest C (at first 1.34 Å away) moves about 0.3 Å outwards.", "By these energies the crystal can't form from F₂, H₂, N₂ and O₂ at 1000 K and 1 bar (−1.09 eV for F, −0.71 eV for H, −1.03 eV for N and −1.10 eV for O), so, of the growths that its competing phases allow, the one that needs the least of those gases is taken, whether or not it is the best. These energies put the crystal 258 meV per atom above its competing phases of other formulas, so it is taken as level with them, which narrows the chemical potentials' range or fixes them.", "At a charge of −1 the defect can capture a hole from the valence-band top, which frees 2.68 eV. Its luminescence isn't settled, since its level (0/−1) turns on whether one of its orbitals moves with a band edge, which is in doubt, so these numbers are only for information. The atoms then move, by 1.6 amu^½ Å in mass-weighted distance, and give 0.25 eV to phonons, so the emission peaks at 2.44 eV. Of that relaxation, 0.04 eV is the correction for the cell's size, mostly for the ions' polarisation beyond it. The motion and its forces are only those within the cell. By the forces that set off that motion, the phonons' mean energy is 154 meV, and so the Huang–Rhys factor is 1.6. That makes the band 0.46 eV wide at half its height in the cold, and 0.46 eV at 300 K. The two states' parabolas cross 5.9 eV up, which is the classical barrier to capture without light. Any error in HSE06's gap passes into these energies.", "The energy at a charge of −1 turns on whether one of its orbitals shifts with a band edge from r²SCAN to HSE06, so neither that nor its levels are settled. The charge +1 would be stable if its energy weren't taken to move with the valence-band top from r²SCAN to HSE06. In our runs HSE06 gave about two thirds of such defects a positive charge, so any level near that band may be wrong, and +1 may be stable. Whether a charge more negative than 0 is stable isn't known, since that turns on an energy that this method can't give.", "These numbers aren't settled, and are only for information. With the Fermi level at the valence-band top, the formation energy came out at 1.55 eV at a charge of +1 and 4.13 eV at −1. Counted from the valence-band top, the runs put the level (0/−1) at 2.69 eV.", "No growth is in equilibrium with so unstable a crystal. Its own atoms' chemical potentials are on average 0.26 eV higher than those that are used, and one element's may be many times that, which would shift the formation energies, but not the levels.", "HSE06 often makes so wide a gap too narrow, by a few tenths of an eV or, in the widest, by over 2 eV, so levels may lie further from one edge or both than is given, and one just inside the true gap may be missed. The edges' error also passes into the formation energies of charged states, and of those with a shallow or localised carrier.", "The remaining notes are on the crystal's structure and ground state.", "Its volume ends 8% smaller than in the measured structure from which it began. The calculation leaves out thermal and zero-point expansion."]}, "run_times": {"this_property": ["Our DFT code, r²SCAN single point, 2 runs (72 atoms): 10 s (16 k-points) and 55 s (48 k-points) on 16 vCPUs.", "Our DFT code, r²SCAN single point with band energies, 4 runs (72 atoms): from 10 s (30 k-points, bands at 4 k-points) to 24 s (16 k-points, bands at 42 k-points) on 16 vCPUs (AMD EPYC), summing to 59 s.", "Our DFT code, HSE06 single point with band energies (72 atoms, 18 k-points, bands at 3 k-points): 6.7 min on 32 vCPUs (Intel Xeon).", "Our DFT code, r²SCAN DFPT Γ-point phonons, permittivity and Born charges with their ground state (72 atoms, 24 k-points, further k-points of its own for the field's response): 10 min on 16 vCPUs (Intel Xeon).", "pydefect, finite-size charge corrections, 10 runs: 2 to 4 s each on 4 vCPUs, summing to 34 s.", "Its runs, timed or not, include those on the perfect crystal, and any on an element, but not those behind its hull of competing phases."]}}